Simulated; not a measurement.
{"formula": "Ba6Sr12Ca", "space_group": "R-3", "property": "orbital make-up of the electronic states", "method": {"name": "r²SCAN, with Löwdin's projections of the states", "program": "our DFT code", "known_error": "In our tests on 61 crystals, our DFT code and VASP agreed within 0.05 eV on a centre and 1 point on a share nine times in ten, but another choice of orbitals often changes a share by 10 to 60% of itself, and typically moves a centre by 0.1 eV, or by 0.3 for an early metal's d and 0.7 for a metal's p."}, "notes": ["Our DFT code projects the states on free atoms' orbitals, made orthogonal by Löwdin's method, and our own script averages over energy, so counts and shares are approximate.", "A shell's centre is the mean energy of the middle 80% of its filled states, over all its element's atoms, and its marks are the means around their 10% and 90% points. Its count includes its share of the bonds, so a formally empty shell has one too.", "Energies are from the Fermi level, and states are counted down to −17 eV. A shell may have gaps between its marks, so its centre is a mean and needn't be a level. Weight in a distant band can pull a mark far out, and the centre too.", "Densities of states are of both spins, and are converged to about 5%, except beside narrow peaks and in dips. Those at the Fermi level are averaged over about 0.1 eV, so beside a steep edge they take in its tail.", "The rest of the states lies in shells that aren't named, such as most elements' outer s, or in no orbital, as between the atoms. Most metals' empty p shells aren't projected on, so their neighbours' counts and shares take in part of that weight.", "The empty d shells of Ba, Sr and Ca are projected on for the shares, and not for the counts.", "The d shells of Ba, Sr and Ca are wide enough to take in part of the neighbours' states, so their weight at the Fermi level can be too high.", "These states are calculated without spin–orbit coupling, which would split Ba 5p."], "caution": "The crystal's structure or ground state is in some doubt; see the notes after the results.", "values": {"filled_shells": {"Ba 5p": {"electrons_per_atom": 6.0, "centre_eV": -14.62, "lower_mark_eV": -14.7, "upper_mark_eV": -14.5}}, "states_at_the_fermi_level_per_eV_per_atom": 0.92, "mean_states_per_eV_per_atom_in_ranges_from_the_fermi_level": {"−1.5 to 0 eV": 0.92, "−0.3 to 0 eV": 0.96, "0 to 0.3 eV": 1.06, "0 to 1.5 eV": 1.75}, "shares_at_the_fermi_level_percent": {"Sr 4d": 40, "Ba 5d": 37, "Ca 3d": 3, "the rest": 19}, "states_at_the_fermi_level_per_eV_per_atom_of_its_element": {"Ba 5d": 1.08, "Sr 4d": 0.59, "Ca 3d": 0.58}}, "structure": {"cell": {"a": 14.994, "c": 17.904}, "sites": [["Ba", "18f", 0.0308, 0.4376, 0.7071], ["Sr", "18f", 0.0371, 0.1815, 0.8106], ["Sr", "18f", 0.0625, 0.8604, 0.4089], ["Ca", "3a", 0, 0, 0]], "relaxed_in": "r²SCAN", "starting_structure": "a calculated one from the Alexandria database"}, "ground_state": {"method": "r²SCAN", "program": "our DFT code", "energy_above_hull_meV_per_atom": 55, "magnetic_order": "antiferromagnetic"}, "notes_on_the_results": {"notes": ["Within 1.5 eV of the Fermi level the density of states, per eV and atom and averaged over about 0.1 eV, is highest (2.13) at +1.15 eV. Within 1.5 eV of the Fermi level it is lowest (0.62) at the lower end of that range.", "The remaining notes are on the crystal's structure and ground state.", "Only some starts reach its moments, and DFT often gives such a metal moments that the real one lacks, so this one's may not be real.", "Against the structure on which the magnetic orders were first compared, the lowest one's relaxation shifts atoms by up to 0.06 Å."]}, "run_times": {"this_property": ["Our DFT code, r²SCAN single point with density of states, 2 runs (38 atoms, 3×3×3 k-mesh, 6×6×6 k-mesh for the density of states, spin-polarised): 31 to 35 min each on 16 vCPUs (AMD EPYC).", "Our DFT code, r²SCAN single point with density of states, 2 runs (38 atoms, 5×5×5 k-mesh, 6×6×6 k-mesh for the density of states, spin-polarised): 25 to 43 min each on 32 vCPUs.", "Our DFT code, r²SCAN single point with density of states, with its SCF unconverged, 2 runs (38 atoms, 5×5×5 k-mesh, 6×6×6 k-mesh for the density of states, spin-polarised): 56 to 75 min each on 16 vCPUs (Intel Xeon).", "Together these used 89 vCPU-hours.", "Of these, the runs added for the analysis of the shells (methods run: r²SCAN) used 38 vCPU-hours.", "Of these, the runs added for the analysis of the Fermi level (methods run: r²SCAN) used 51 vCPU-hours.", "A calculation may also rest on runs that weren't added for it."]}}